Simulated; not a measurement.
{"formula": "KSr2NpO5", "space_group": "Immm", "property": "band gap", "method": {"name": "HSE06, without phonons or spin–orbit coupling", "program": "dft", "known_error": "We have no test on such magnets, and in our tests on four magnetic dioxides of actinides HSE06 missed the measured gap by 0.3 eV on average."}, "notes": ["Whether the gap is direct is judged in the zone of the magnetic cell, which is twice as large as the crystal's primitive cell and folds its bands.", "Spin–orbit coupling, which is left out, splits a partly filled f shell, and may change this gap markedly.", "The remaining notes are on the crystal's structure and ground state.", "A partly filled 5f shell has several states in r²SCAN, and a calculation can end in one that is up to 0.1 eV per atom above the lowest, with another gap and another ranking of the magnetic orders.", "The ground state's moments on neptunium are the spins alone, without the orbital moments that spin–orbit coupling brings. The real moments on neptunium, and their order, may be quite different, or they may vanish.", "r²SCAN puts the filled 5f levels of neptunium too high and the empty ones too low, so the real gap may be much wider than r²SCAN's, as it was by 1.5 to 2 eV in our tests of three dioxides.", "r²SCAN can choose the wrong magnetic order, or give one to a crystal that really has none."], "values": {"band_gap_eV": 3.25, "gap_type": "indirect, but nearly direct", "least_direct_gap_eV": 3.28, "band_gap_with_spin_orbit_eV": null}, "structure": {"cell": {"a": 4.342, "b": 6.249, "c": 11.764}, "sites": [["K", "2a", 0, 0, 0], ["Sr", "4j", 0.5, 0, 0.2791], ["Np", "2c", 0.5, 0.5, 0], ["O", "2d", 0.5, 0, 0.5], ["O", "8l", 0, 0.2225, 0.3638]], "relaxed_in": "r²SCAN", "starting_structure": "a calculated one from the Alexandria database"}, "ground_state": {"method": "r²SCAN", "program": "dft", "energy_above_hull_meV_per_atom": 50, "band_gap_eV": 1.19, "band_gap_with_spin_orbit_eV": 0.98, "magnetic_order": "antiferromagnetic"}, "notes_on_the_results": {"notes": ["HSE06 with spin–orbit coupling isn't set up here for magnets. The change that the coupling makes in r²SCAN would leave a gap of 3.04 eV, but what it does to this partly filled shell there needn't hold in HSE06.", "The remaining notes are on the crystal's structure and ground state.", "A run with spin–orbit coupling can settle in several states, so it was started both afresh and from the saved density of a run without the coupling. The start from the density gives the values with the coupling, since it ended 47 meV per Np atom below the fresh start, which had a gap of 0.87 eV. These starts can't rule out a still lower state. Each run that read the density was on the DFT code, and its time includes a repeat of the run that saved it."]}, "run_times": {"this_property": ["HSE06 single point with band energies, 2 runs (18 atoms, 30 k-points, bands at 7 k-points, spin-polarised): 3.2 to 6.5 min each on 16 vCPUs (AMD EPYC).", "PBEsol+U single point, 2 runs (18 atoms, 12 k-points, spin-polarised): 15 to 25 s each on 4 vCPUs (Intel Xeon).", "PBEsol+U search for the lowest filling of the orbitals (18 atoms, 12 k-points, spin-polarised, light settings): 2.6 min on 4 vCPUs (Intel Xeon).", "Together these used 2.8 vCPU-hours."]}}